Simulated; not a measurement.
{"formula": "CaY2Se2S2", "space_group": "P2/m", "property": "Bader charges", "method": {"name": "r²SCAN+rVV10, with Bader's analysis of the density", "program": "our DFT code", "known_error": "In our tests on over 100 crystals, our DFT code's and VASP's mean charges of an element differed by 0.01 e in the median, and by about 0.3 e at most, in perchlorates, where our DFT code's match a calculation with all the electrons."}, "notes": ["A Bader charge is not an oxidation state: in a salt it's usually smaller, and in an alloy it also counts how the atoms share the space.", "Our own script averages the atoms' charges, and gives any maximum of the density on a bond between two like atoms of a non-metal or metalloid to those atoms.", "The remaining notes are on the crystal's structure and ground state.", "The gap in r²SCAN+rVV10 is typically 20 to 30% too narrow, by our tests."], "values": {"mean_charges_e": {"Ca": 1.51, "Y": 1.99, "Se": -1.37, "S": -1.38}, "mean_basin_volumes_Å3": {"Ca": 13.7, "Y": 14.6, "Se": 37.3, "S": 34.2}}, "structure": {"cell": {"a": 6.849, "b": 4.07, "c": 6.934, "beta": 105.11}, "sites": [["Ca", "1a", 0, 0, 0], ["Y", "1f", 0, 0.5, 0.5], ["Y", "1g", 0.5, 0, 0.5], ["Se", "2n", 0.2691, 0.5, 0.2457], ["S", "2m", 0.2228, 0, 0.7148]], "relaxed_in": "r²SCAN+rVV10", "starting_structure": "a calculated one, made by putting other elements into a structure from the Materials Project or the Crystallography Open Database and relaxing it with the learned potential PET-OMat"}, "ground_state": {"method": "r²SCAN+rVV10", "program": "our DFT code", "energy_above_hull_meV_per_atom": 38, "magnetic_order": "none"}, "run_times": {"this_property": ["Our DFT code, r²SCAN+rVV10 single point with Bader charges (7 atoms, 210 k-points): 20 s on 4 vCPUs (AMD EPYC)."]}}